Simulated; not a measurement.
{"material": "amorphous B₆₇Si₃₃ oxynitride with 50% N", "nominal_atomic_percent": {"B": 28.73, "N": 28.56, "O": 28.56, "Si": 14.15}, "how_its_cells_were_made": "The learned potential PET-MAD-S 1.6 cooled 6 melts of about 98 atoms (starting temperature 3300 to 4200 K) at 92 to 120 K/ps, with its pressure corrected to DFT's, to 45% of their starting temperature, and then to 300 K in a few ps. VASP, in r²SCAN+rVV10 without spin, then relaxed each glass's atoms and volume at 0 K. Springs kept the hot anions from pairing. So fast a quench leaves more disorder than a real glass has, and the composition may really crystallise or unmix.", "caution": "Some of these results are doubtful; see the notes after them.", "cell": "Number 3 of 6. One cell's values scatter about the glass's.", "atoms_in_the_cell": {"B": 28, "N": 28, "O": 28, "Si": 14}, "structure": {"method": "A learned potential's quench, last relaxed in r²SCAN+rVV10 by our DFT code.", "cubic_cell_side_angstrom": 10.695, "positions_angstrom": {"B": [[9.69, 6.42, 7.24], [3.74, 4.55, 9.41], [4.52, 8.59, 1.33], [4.38, 2.71, 4.63], [7.18, 2.62, 9.65], [9.61, 0.88, 6.46], [6.8, 4.76, 6.21], [8.88, 8.07, 9.04], [3.96, 6.56, 2.8], [4.92, 2.59, 10.06], [1.04, 8.36, 8.48], [8.92, 4.12, 2.95], [7.0, 9.61, 8.61], [9.28, 5.85, 9.61], [8.69, 5.63, 5.03], [2.62, 9.26, 6.86], [7.74, 2.66, 7.07], [2.04, 6.31, 9.44], [8.16, 10.69, 4.88], [6.92, 7.24, 5.4], [0.54, 2.16, 9.93], [0.37, 8.42, 2.83], [0.72, 1.97, 7.56], [7.11, 3.28, 4.53], [5.74, 3.75, 8.06], [1.58, 4.29, 6.71], [10.56, 4.16, 8.45], [3.37, 10.57, 5.1]], "N": [[3.24, 5.37, 2.46], [4.22, 1.42, 10.52], [2.39, 5.21, 6.22], [7.53, 3.52, 5.93], [3.23, 5.74, 8.82], [9.6, 3.53, 1.76], [5.75, 2.87, 4.29], [9.2, 10.35, 5.73], [7.29, 5.85, 5.44], [1.52, 6.27, 0.08], [6.93, 2.91, 8.25], [10.62, 3.47, 9.71], [9.23, 5.32, 3.69], [9.15, 7.77, 7.61], [1.02, 1.34, 8.84], [9.5, 7.2, 10.02], [4.56, 7.5, 1.97], [7.13, 0.37, 4.23], [0.73, 3.48, 7.4], [9.84, 6.04, 5.84], [3.82, 6.6, 4.26], [3.21, 7.94, 6.57], [9.78, 5.38, 8.29], [1.35, 9.4, 7.54], [4.63, 3.52, 8.93], [4.45, 9.8, 0.7], [0.77, 8.98, 9.8], [1.38, 7.0, 8.33]], "O": [[7.9, 3.34, 3.43], [3.34, 3.54, 4.57], [5.87, 10.24, 9.06], [1.2, 5.15, 4.03], [4.02, 9.44, 4.44], [0.0, 7.8, 1.68], [6.19, 2.73, 10.57], [7.97, 8.13, 5.16], [0.73, 9.73, 2.76], [7.23, 9.59, 7.28], [3.32, 4.27, 10.68], [5.73, 7.76, 5.68], [8.4, 2.33, 10.18], [3.31, 10.39, 6.5], [0.22, 1.23, 6.54], [0.33, 7.68, 3.98], [8.58, 5.01, 10.43], [0.51, 1.66, 3.09], [5.35, 1.03, 2.33], [2.11, 0.25, 4.61], [8.67, 1.65, 7.08], [2.7, 0.73, 2.09], [3.14, 10.19, 9.11], [7.93, 9.0, 9.44], [4.32, 1.2, 4.76], [0.46, 1.66, 0.5], [5.77, 4.77, 7.13], [1.51, 3.75, 1.64]], "Si": [[10.66, 6.11, 4.3], [0.37, 2.66, 1.83], [1.53, 10.35, 8.96], [5.78, 1.19, 3.86], [1.52, 0.38, 3.15], [4.13, 0.67, 1.38], [9.24, 3.58, 0.1], [2.7, 6.5, 7.33], [0.3, 7.62, 0.11], [2.36, 5.01, 1.09], [4.5, 10.54, 9.85], [4.21, 7.98, 5.17], [2.85, 5.14, 4.21], [8.49, 8.91, 6.48]]}}, "density": {"method": "The volume that VASP's r²SCAN+rVV10 gave after the learned potential's quench.", "known_error": "It was 4% from the measured density (root mean square) in 45 oxide glasses and dense films.", "g_per_cm3": 2.08}, "thermal_conductivity": {"method": "Calculated by the harmonic theory of Allen and Feldman, in r²SCAN+rVV10 without spin, by our plane-wave PAW DFT code. That relaxed the cell's atoms again at its volume, to 0.003 eV/Å, and found its force constants by perturbation theory, at 500 eV and Γ. They were interpolated to 4×4×4 wavevectors, with the long-ranged forces of the Born charges. A mode's diffusivity sums its couplings to the others by the heat flux, and we gave that sum's delta function a Gaussian's standard deviation of 2.1 meV, which is four spacings of the lower half of the modes. The modes have Bose–Einstein statistics, and the structure is frozen at every temperature. Anharmonicity, the long free paths of sound waves, any electrons' heat and a film's interfaces are left out.", "known_error": "It usually reads low, and it failed its check on films. For about 55 bulk oxide glasses at room temperature, it gave a median 0.8 of the measured value, and 0.65 to 1.1 for eight in ten. About a quarter of those were measured as diffusivities, which we multiplied by our own heat capacities. For 19 oxide and nitride films the median was 0.8 too, but that range was 0.5 to 1.6, and it predicted the changes between one laboratory's films no better than assuming none. In–Zn and In–Ga–Zn oxides read 0.45 to 0.75, and no oxide of Hf or Zr could be checked. Other temperatures are nearly unchecked, and the cold values can be much lower still, as Si₃N₄'s was at 100 K.", "at_300_k_w_per_m_k": 0.857, "along_x_y_and_z_at_300_k_w_per_m_k": [0.749, 0.941, 0.882], "by_temperature_w_per_m_k": {"100 K": 0.373, "150 K": 0.54, "200 K": 0.67, "250 K": 0.774, "300 K": 0.857, "400 K": 0.982, "500 K": 1.07, "600 K": 1.13}}, "dielectric_response": {"method": "Perturbation theory in r²SCAN+rVV10 by our DFT code, on a shifted 2×2×2 mesh, with the ions' part from the harmonic modes at Γ. One soft mode can dominate that part in a cell.", "known_error": "These weren't themselves checked against measurements. In 356 oxide cells both constants were a median 2% above those of a method in VASP, whose static constant erred by about 25% against measured oxides. That one was 1.6 to 1.8 times too high for five of nine films with much La or Zr, and only 0.4 to 0.6 of the four highest measured constants, those of Nb₂O₅, SrTa₂O₆, LaLuO₃ and a bismuth borate.", "electronic_dielectric_constant": 2.73, "static_dielectric_constant": 4.73, "mean_born_charges_e": {"B": 2.06, "N": -1.97, "O": -1.74, "Si": 3.29}}, "notes_on_the_results": {"caution": ["In this cell, as last relaxed in r²SCAN+rVV10 by our DFT code, boron has only two neighbours within 2 Å at 3 of 28 sites. The learned potential's fast quench often leaves such atoms, which a real glass needn't have. In r²SCAN+rVV10, cells with them typically have a harmonic mode at 1,800 to 2,100 cm⁻¹, which cells without them lack."]}, "run_times": ["r²SCAN+rVV10 relaxation, perturbation theory with a field and Allen–Feldman sums in our DFT code (98 atoms): 361 s on 16 vCPUs (Intel Xeon)."]}